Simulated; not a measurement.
{"material": "amorphous La₂O₃", "defect": "Zn in place of La", "method": "These results are calculated by density functional theory, in the hybrid HSE06 unless a key names another functional. The film is modelled by 6 periodic cells, with no surface, which were chosen from 9 for a low energy and a wide gap. First the learned potential PET-MAD-S 1.6 quenched them from the melt at about 400 K/ps, with springs to keep hot anions from pairing. r²SCAN then aged each by keeping whichever of over 100 local disturbances lowered it, and r²SCAN+rVV10 relaxed it to zero stress. Plain r²SCAN then relaxed its atoms once more. Each site is a random La atom of a cell. The film only relaxes about the defect, and isn't melted or annealed with it, so an impurity that was there during growth may be bonded otherwise. Our plane-wave PAW DFT code relaxed each charge at fixed volume and spin, first in r²SCAN (500 eV) from distorted starts and from the neighbouring charges' structures, and then in HSE06 (450 eV) from the best of those, at Γ. Spin–orbit coupling and zero-point motion are left out. Charged cells have Kumagai and Oba's correction, and vertical levels that of Gake et al., both in our own code, with the film's dielectric constants from perturbation theory in r²SCAN, at Γ in one to three of its cells.", "known_error": "In our tests, mostly on vacancies, H and main-group guests in oxides and nitrides, a site's thermodynamic level in HSE06 moved by 0.05 eV in VASP at the same structures (root mean square), by 0.2 in a cell four times as large, and by 0.2 with 60% more starts, which moved a mean of six sites by 0.1. Most hardly moved, and a few by 1 eV or more. Those starts moved HSE06's vertical levels by 0.4 eV, and formation energies in both HSE06 and r²SCAN by 0.2, apart from two sites in Si₃N₄. Where we compared them, HSE06's gaps of such cells lay from about 1.5 eV under measured ones (SiO₂ and AlN) to about 1 over (Nb₂O₅), so whether a level near an edge is in a real film's gap isn't settled.", "check_against_measurements": "In HSE06, eleven vertical levels in amorphous oxides were 0.9 eV from measured absorption, photoemission and detrapping energies (root mean square), which misses our bar of 0.6, though an absorption also has the attraction that these leave out. The error in a change was 1.2 eV, against 2.1 for predicting none. HSE06's thermodynamic levels in two silicate glasses failed against redox potentials in melts: under 80% of pairs were in order, and changes were worse than predicting none. A melt compensates each charge and these cells don't, and the errors follow the defect's charge, by about 1 eV for each unit.", "definitions": "A level is the Fermi level at which two relaxed charges are equal in energy, whatever barrier lies between them. A vertical level keeps the atoms of its first charge, and has no attraction between electron and hole. Each method's edges are its own highest filled and lowest empty levels of the same cell with nothing added. They can be tail states, and they and the film's own traps can lie on the miscoordinated atoms that a fast quench leaves. U is the level at which a charge gains an electron less that at which it loses one. It is given only at sites where every carrier is on or beside the defect, and the spin on the Zn changes in both steps with no bond between anions made or broken, so its mean needn't be the difference of the mean levels. A carrier counts as spread if under about half of it lies in a sphere of 15 atoms' volume. So small a cell can't hold a shallow, hydrogen-like state. A state with no unpaired electron is spin-restricted. Each method has its own state of each charge, which is the lowest that it found, except that one with a spread carrier has to be 0.7 eV lower to count, and one with a carrier trapped elsewhere 0.5 eV. Charges that weren't tried can be lower, as the film itself can trap further carriers. A bond is any contact within 0.45 Å of the covalent radii's sum that no third atom bridges at over 80°. Formation energies have the Fermi level at the method's own valence edge, and exchange atoms with hcp Zn and double hcp La. They leave out what the glass itself gained, where undoing the defect shows a gain. If the Zn held all the change, its formal valence would be the charge plus 3.", "charges_tried": ["0", "−1"], "sites": 6, "levels": [{"charges": "0/−1", "above_valence_edge_in_hse06_ev": {"mean": 0.72, "standard_deviation": 0.24, "sites": 6}, "below_conduction_edge_in_hse06_ev": {"mean": 4.03, "standard_deviation": 0.31, "sites": 6}, "above_valence_edge_by_site_in_hse06_ev": [0.44, 0.9, 0.52, 0.66, 0.75, 1.07], "above_valence_edge_in_r2scan_ev": {"mean": 0.16, "standard_deviation": 0.19, "sites": 6}, "notes_on_hse06": ["At all 6 sites the spin changes on the atoms beside the Zn, and hardly on the Zn itself."]}], "vertical_levels": [{"from_charge": "0", "to_charge": "−1", "above_valence_edge_in_hse06_ev": {"mean": 2.38, "standard_deviation": 0.26, "sites": 6}, "below_conduction_edge_in_hse06_ev": {"mean": 2.38, "standard_deviation": 0.36, "sites": 6}, "above_valence_edge_by_site_in_hse06_ev": [2.02, 2.21, 2.3, 2.46, 2.51, 2.78]}], "states_in_hse06": [{"charge": "0", "sites_by_where_its_carriers_lie": {"on or beside the defect": 6}, "sites_where_it_is_the_lowest_of_the_charges_tried_somewhere_in_the_gap": 6, "sites_by_unpaired_electrons": {"1": 6}, "sites_by_element_with_most_spin": {"O": 6}, "spin_on_the_added_Zn_where_the_state_has_unpaired_electrons": {"mean": 0.0, "standard_deviation": 0.01, "sites": 6}, "bonds_of_the_added_Zn": {"O": {"mean_number": 4.0, "mean_length_angstrom": 2.01}}, "formation_energy_in_r2scan_ev": {"mean": 6.96, "standard_deviation": 0.68, "sites": 6}}, {"charge": "−1", "sites_where_it_is_the_lowest_of_the_charges_tried_somewhere_in_the_gap": 6, "sites_by_unpaired_electrons": {"0": 6}, "bonds_of_the_added_Zn": {"O": {"mean_number": 4.0, "mean_length_angstrom": 2.03}}, "formation_energy_in_r2scan_ev": {"mean": 7.12, "standard_deviation": 0.7, "sites": 6}}], "film": {"cells": 6, "atoms_in_a_cell": {"La": 42, "O": 63}, "atoms_of_all_its_cells_by_number_of_bonds_in_r2scan": {"La": {"5": 21, "6": 139, "7": 86, "8": 6}, "O": {"3": 15, "4": 277, "5": 82, "6": 4}}, "density_in_r2scan_rvv10_g_per_cm3": 6.2, "static_dielectric_constant_in_r2scan": 27.33, "electronic_dielectric_constant_in_r2scan": 4.31, "gap_in_hse06_ev": 4.76, "gap_in_r2scan_ev": 3.74, "cells_found_to_trap_one_hole_stably_with_nothing_added_in_hse06": "6 of 6", "level_of_that_hole_above_valence_edge_in_hse06_ev": {"mean": 0.87, "standard_deviation": 0.08, "sites": 6}, "cells_found_to_trap_one_electron_stably_with_nothing_added_in_hse06": "6 of 6", "level_of_that_electron_above_valence_edge_in_hse06_ev": {"mean": 4.09, "standard_deviation": 0.18, "sites": 6}}, "run_times": ["a batch of r²SCAN relaxations in our DFT code, 65 runs (105 atoms): 15 to 947 s each on 16 vCPUs (AMD EPYC, Intel Xeon).", "a batch of HSE06 relaxations in our DFT code, 28 runs (105 atoms): 57 to 1,745 s each on 16 vCPUs (AMD EPYC).", "a batch of HSE06 single points in our DFT code, 6 runs (105 atoms): 44 to 58 s each on 16 vCPUs (AMD EPYC)."]}